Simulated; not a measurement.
{"formula": "Ag4Au8In", "space_group": "Pmm2", "property": "relaxed structure and formation energy", "method": {"name": "r²SCAN", "program": "dft", "known_error": "On alloys and other crystals with few anions or none in our tests, it missed measured formation enthalpies by 0.05 eV per atom and volumes by 1.5% on average. Its competing phases and elements may have used any of our builds. Put on one zero, their energies agreed within 0.13 meV per atom in nine of ten, but about one magnetic run in fifty ended in another state."}, "notes": ["A learned potential took the relaxation's first steps, and DFT finished it. No distortion of lower symmetry was looked for, except any that an order of spins or orbitals brings, so the crystal may be unstable against one.", "The values with spin–orbit coupling rest on a further run, with no atom moved. All the others leave it out.", "The hull is built from a list of measured and predicted phases of these elements, in the same method. Most of those were relaxed by a learned potential and then loosely by DFT, which in a few left the potential's cell as it was.", "In our tests the cohesive energies of 22 transition metals missed by 0.4 eV per atom on average, and a compound carries its elements' errors in proportion.", "The states at the Fermi level are averaged over about 0.1 eV.", "A label such as Ag1 counts that element's sites, in the structure's order.", "The formation energy is relative to fcc Ag, fcc Au and tetragonal In.", "Our list of phases has no other structure of this formula, so none was compared."], "structure": {"cell": {"a": 2.897, "b": 4.711, "c": 17.735}, "sites": [["Ag", "1a", 0, 0, 0], ["Ag", "1b", 0, 0.5, 0.1912], ["Ag", "1c", 0.5, 0, 0.4284], ["Ag", "1d", 0.5, 0.5, 0.6309], ["Au", "1a", 0, 0, 0.2856], ["Au", "1a", 0, 0, 0.5701], ["Au", "1b", 0, 0.5, 0.4807], ["Au", "1b", 0, 0.5, 0.9023], ["Au", "1c", 0.5, 0, 0.1421], ["Au", "1c", 0.5, 0, 0.8585], ["Au", "1d", 0.5, 0.5, 0.0485], ["Au", "1d", 0.5, 0.5, 0.3349], ["In", "1a", 0, 0, 0.7236]], "relaxed_in": "r²SCAN", "before_relaxation": {"source": "a calculated one from the Alexandria database", "space_group": "Pmm2", "cell": {"a": 2.958, "b": 4.731, "c": 17.827}, "sites": [["Ag", "1a", 0, 0, 0], ["Ag", "1b", 0, 0.5, 0.19], ["Ag", "1c", 0.5, 0, 0.4286], ["Ag", "1d", 0.5, 0.5, 0.6306], ["Au", "1a", 0, 0, 0.2853], ["Au", "1a", 0, 0, 0.5707], ["Au", "1b", 0, 0.5, 0.4805], ["Au", "1b", 0, 0.5, 0.9009], ["Au", "1c", 0.5, 0, 0.1423], ["Au", "1c", 0.5, 0, 0.8584], ["Au", "1d", 0.5, 0.5, 0.0467], ["Au", "1d", 0.5, 0.5, 0.3347], ["In", "1a", 0, 0, 0.7243]]}}, "values": {"formation_energy_eV_per_atom": -0.035, "energy_above_hull_meV_per_atom": 66, "cohesive_energy_eV_per_atom": 3.21, "band_gap_eV": 0.0, "states_at_fermi_level_per_eV_per_atom": 0.27, "unenhanced_sommerfeld_coefficient_mJ_per_K2_per_mol_of_atoms": 0.64, "density_g_per_cm3": 14.56, "volume_Å3_per_atom": 18.62, "magnetic_order": "none", "formation_energy_with_spin_orbit_eV_per_atom": -0.032, "band_gap_with_spin_orbit_eV": 0.0, "states_at_fermi_level_with_spin_orbit_per_eV_per_atom": 0.28, "dimensions_of_bonding": 3, "is_polar": true, "nearest_neighbours_Å": {"Au–In": 2.72, "Au–Au": 2.84, "Ag–Au": 2.88, "Ag–Ag": 2.9}, "neighbours": {"Ag1, Ag2 and Ag3": "10 Au at 2.88 to 2.93 Å and 2 Ag at 2.90 Å [anticuboctahedron]", "Ag4": "2 Ag at 2.90 Å, 6 Au (4 at 2.97 and 2 at 3.03 Å) and 4 In at 3.22 Å", "Au1 and Au8": "4 Ag at 2.88 to 2.93 Å and 8 Au at 2.90 to 2.96 Å [anticuboctahedron]", "Au2": "1 In at 2.72 Å, 4 Au (2 at 2.84 and 2 at 2.90 Å) and 6 Ag (2 at 2.90 and 4 at 2.97 Å)", "Au3, Au5 and Au7": "6 Au at 2.84 to 2.97 Å and 6 Ag at 2.90 to 3.03 Å [anticuboctahedron]", "Au4": "8 Au (4 at 2.87, 2 at 2.90 and 2 at 2.97 Å) and 2 Ag at 2.92 Å", "Au6": "2 In at 2.80 Å, 6 Au (4 at 2.87 and 2 at 2.90 Å) and 2 Ag at 2.90 Å", "In": "3 Au (1 at 2.72 and 2 at 2.80 Å), 2 In at 2.90 Å and 4 Ag at 3.22 Å"}, "lowest_mixture_of_other_formulas": [{"formula": "Ag2Au3", "space_group": "P4/m", "share_of_atoms": 0.641, "formation_energy_eV_per_atom": -0.071, "structure_is_from": "OQMD"}, {"formula": "AgAu3", "space_group": "Pm-3m", "share_of_atoms": 0.205, "formation_energy_eV_per_atom": -0.06, "structure_is_from": "the Materials Project"}, {"formula": "AuIn", "space_group": "Cmcm", "share_of_atoms": 0.154, "formation_energy_eV_per_atom": -0.28, "structure_is_from": "our own calculations"}], "energy_above_that_mixture_meV_per_atom": 66}, "notes_on_the_results": {"notes": ["No lower state came from starting with parallel spins."]}, "run_times": {"relaxation_and_ground_state": ["The learned potential PET-MAD, first guess at the structure, which DFT may not use (13 atoms): 13 s on 4 vCPUs (Intel Xeon).", "r²SCAN single point, 4 runs (13 atoms): from 38 s (36 k-points, spin-polarised) to 92 s (120 k-points, spin-polarised, light settings) on 4 vCPUs (Intel Xeon), summing to 4.1 min.", "r²SCAN single point (13 atoms, 364 k-points): 13 s on 16 vCPUs (AMD EPYC).", "r²SCAN relaxation, 2 runs (13 atoms): 17 s (176 k-points, 6 steps) and 66 s (364 k-points, 5 steps) on 16 vCPUs.", "r²SCAN single point with band energies (13 atoms, 196 k-points, bands at 198 k-points): 39 s on 16 vCPUs (Intel Xeon).", "r²SCAN single point with density of states (13 atoms, 72 k-points, 576-point k-mesh for the density of states): 38 s on 16 vCPUs (Intel Xeon).", "r²SCAN+SOC single point with density of states (13 atoms, 72 k-points, 576-point k-mesh for the density of states): 3.0 min on 16 vCPUs (Intel Xeon).", "Together these used 1.9 vCPU-hours."]}}